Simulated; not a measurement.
{"formula": "Sc5Pd4Al", "space_group": "P4/mmm", "property": "electric field gradients and quadrupole couplings", "method": {"name": "r²SCAN", "program": "our DFT code", "known_error": "In our tests on 74 crystals, 83 quadrupole couplings of various elements lay typically 10% from the measured ones, and within 25% four times in five, though small ones can be far off."}, "notes": ["The gradients are for atoms at rest. Vzz is the tensor's principal value of largest size. A coupling is the size of eQVzz/h, for the isotope's tabulated quadrupole moment Q (Stone, IAEA, INDC(NDS)-0833, 2021). A site's number counts its element's sites in the structure's order."], "caution": "Some of these results are doubtful; see the notes after them.", "values": {"sites": {"Sc1": {"Vzz_1e21_V_per_m2": -0.42, "asymmetry": 0.0, "isotope": "45Sc", "quadrupole_coupling_size_MHz": 2.25, "highest_NQR_line_MHz": 0.482}, "Sc2": {"Vzz_1e21_V_per_m2": -0.28, "asymmetry": 0.0, "isotope": "45Sc", "quadrupole_coupling_size_MHz": 1.49, "highest_NQR_line_MHz": 0.32}, "Sc3": {"Vzz_1e21_V_per_m2": 0.54, "asymmetry": 0.0, "isotope": "45Sc", "quadrupole_coupling_size_MHz": 2.85, "highest_NQR_line_MHz": 0.61}, "Pd1": {"Vzz_1e21_V_per_m2": null}, "Pd2": {"Vzz_1e21_V_per_m2": -1.72, "asymmetry": 0.0, "isotope": "105Pd", "quadrupole_coupling_size_MHz": 27.4, "highest_NQR_line_MHz": 8.23}, "Al": {"Vzz_1e21_V_per_m2": -0.82, "asymmetry": 0.0, "Vzz_axis": "along c", "isotope": "27Al", "quadrupole_coupling_size_MHz": 2.89, "highest_NQR_line_MHz": 0.868}}}, "structure": {"cell": {"a": 3.303, "c": 16.677}, "sites": [["Sc", "1a", 0, 0, 0], ["Sc", "2g", 0, 0, 0.1974], ["Sc", "2g", 0, 0, 0.393], ["Pd", "2h", 0.5, 0.5, 0.0996], ["Pd", "2h", 0.5, 0.5, 0.2992], ["Al", "1d", 0.5, 0.5, 0.5]], "relaxed_in": "r²SCAN", "starting_structure": "a calculated one from the Alexandria database"}, "ground_state": {"method": "r²SCAN", "program": "our DFT code", "energy_above_hull_meV_per_atom": 11, "magnetic_order": "none"}, "notes_on_the_results": {"notes": ["In 10²¹ V/m², Vzz comes out as +0.65 (asymmetry 0.00) at Pd1. That isn't given as a value, since it changes much with the k-points.", "By Löwdin's projections, Al's p orbital along the axis of Vzz holds 1.00 electrons, and the two across it 0.84 each on average. These counts move charge from anions to cations, so they compare only between sites with like neighbours, and to about 0.03 electron. In our tests an imbalance of under 0.2 electron followed the gradient poorly.", "The gradient at Pd2 is what is left of large parts that cancel. In our repeats of gradients over 0.3 × 10²¹ V/m² that passed our other checks, our DFT code's and VASP's sizes differed by over a quarter at 3 of 36 sites of Pd and 12 of 55 of Pt.", "At Sc1, Sc2, Sc3 and Pd2, a coarser mesh of k-points may change the gradient by up to a quarter, or by 0.04 × 10²¹ V/m² where it is small."]}, "run_times": {"this_property": ["Our DFT code, r²SCAN single point with electric field gradients (10 atoms, 2,166 k-points): 21 s on 16 vCPUs (AMD EPYC).", "Our DFT code, r²SCAN single point with electric field gradients (10 atoms, 1,024 k-points): 31 s on 4 vCPUs (AMD EPYC).", "Our DFT code, r²SCAN single point (10 atoms, 484 k-points): 19 s on 4 vCPUs (AMD EPYC).", "Together these used 8.9 vCPU-minutes."]}}